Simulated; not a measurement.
{"formula": "La12Co6Bi", "space_group": "Im-3", "property": "electric field gradients and quadrupole couplings", "method": {"name": "r²SCAN", "program": "dft", "known_error": "In our tests on 74 crystals, none a known magnet or with a U, 83 quadrupole couplings lay typically 10% from the measured ones, but small ones can be far off, and in four salts with nearly degenerate d orbitals Fe's Mössbauer splittings were mostly 1.6 to 3 times too large."}, "notes": ["The gradients are for atoms at rest. Vzz is the tensor's principal value of largest size. A coupling is the size of eQVzz/h, for the isotope's tabulated quadrupole moment Q (Stone, IAEA, INDC(NDS)-0833, 2021).", "Spin–orbit coupling is left out, which can move the gradients at and beside Bi. In our tests it moved some heavy elements' by next to nothing, and Bi's in Bi₂Se₃ by over half.", "The remaining notes are on the crystal's structure and ground state.", "r²SCAN puts the magnetic metals Cr, Fe and Co too low in energy beside many of their compounds, so one that has been made can seem unstable, most of all where that element is among its competing phases.", "r²SCAN can give a metal moments that are too large, or that the real one lacks, and can choose the wrong order."], "caution": "Some of these results are doubtful; see the notes after them.", "structure": {"cell": {"a": 10.235}, "sites": [["La", "24g", 0, 0.1936, 0.3132], ["Co", "12e", 0.1111, 0, 0.5], ["Bi", "2a", 0, 0, 0]], "relaxed_in": "r²SCAN", "starting_structure": "a calculated one from the Alexandria database"}, "values": {"sites": {"La": {"Vzz_1e21_V_per_m2": -7.52, "asymmetry": 0.53, "isotope": "139La", "quadrupole_coupling_size_MHz": 37.5, "highest_NQR_line_MHz": 7.79}, "Co": {"Vzz_1e21_V_per_m2": -4.4, "asymmetry": 0.06, "Vzz_axis": "along ⟨100⟩", "isotope": "59Co", "quadrupole_coupling_size_MHz": 44.7, "highest_NQR_line_MHz": 9.58}, "Bi": {"Vzz_1e21_V_per_m2": null}}}, "ground_state": {"method": "r²SCAN", "program": "dft", "energy_above_hull_meV_per_atom": 64, "magnetic_order": "ferrimagnetic"}, "notes_on_the_results": {"notes": ["In 10²¹ V/m², Vzz comes out as +0.22 (asymmetry 0.14) at Bi. That isn't given as a value, since this run lacks the harder PAW data that we use for that element.", "Among the atoms of Co, Vzz lies along 3 different directions.", "By Löwdin's projections, Co's d orbitals hold 7.94 electrons, and dxy + dx²−y² − (dxz + dyz)/2 − dz² is 0.00, with z along the axis of Vzz. These counts move charge from anions to cations, so they compare only between sites with like neighbours, and to about 0.03 electron. A positive imbalance makes Vzz more positive, but uneven p orbitals, which aren't counted, often outweigh it.", "At La, a coarser mesh of k-points may change the gradient by up to a quarter, or by 0.04 × 10²¹ V/m² where it is small.", "The gradients are those of the magnetic state, whose order, uneven filling of the orbitals or slight distortion can give a site a gradient or an asymmetry that the structure's symmetry forbids. Where it makes a site's atoms differ, the largest is given. Vzz runs from −4.40 to −3.66 at Co and from −7.52 to −7.23 at La. An NQR line leaves out the hyperfine field of that order, which would split it.", "The remaining notes are on the crystal's structure and ground state.", "A non-collinear magnetic order, of which none was calculated, is likely to be lower."]}, "run_times": {"this_property": ["r²SCAN single point with electric field gradients, 2 runs (19 atoms, spin-polarised): 2.3 min (6×6×6 k-mesh) and 3.2 min (7×7×7 k-mesh) on 16 vCPUs (AMD EPYC).", "r²SCAN single point (19 atoms, 6×6×6 k-mesh, spin-polarised): 4.8 min on 16 vCPUs (Intel Xeon).", "Together these used 2.7 vCPU-hours."]}}